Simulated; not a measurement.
{"formula": "C10H21ClN2O", "space_group": "P2_1", "property": "band gap", "method": {"name": "HSE06, without phonons or spin–orbit coupling, but for the values that name the coupling", "program": "dft", "known_error": "In our tests on crystals of molecules or rare-gas atoms, HSE06's gap was 2 to 4.6 eV narrower than our G₀W₀'s and 3.8 narrower than one measured band gap, though 0.3 above one edge of absorption."}, "notes": ["Coordinates of k are in the reciprocal axes of the conventional cell."], "values": {"band_gap_eV": 4.03, "gap_type": "direct", "valence_top_at": "zone-boundary point k = (0.5, 0, −0.5)", "conduction_bottom_at": "zone-boundary point k = (0.5, 0, −0.5)", "least_direct_gap_eV": 4.03, "band_gap_with_spin_orbit_eV": 4.03}, "structure": {"cell": {"a": 5.26, "b": 11.459, "c": 9.775, "beta": 102.81}, "sites": [["C", "2a", 0.0206, 0, 0.2876], ["C", "2a", 0.0498, 0.9105, 0.0618], ["C", "2a", 0.072, 0.5962, 0.5034], ["C", "2a", 0.0906, 0.8066, 0.8492], ["C", "2a", 0.1314, 0.4697, 0.8589], ["C", "2a", 0.1603, 0.0367, 0.5838], ["C", "2a", 0.2178, 0.6737, 0.442], ["C", "2a", 0.2486, 0.4544, 0.1666], ["C", "2a", 0.4157, 0.3134, 0.562], ["C", "2a", 0.4392, 0.7344, 0.5181], ["H", "2a", 0.0242, 0.2652, 0.2446], ["H", "2a", 0.0768, 0.9198, 0.3474], ["H", "2a", 0.1293, 0.9422, 0.5842], ["H", "2a", 0.1463, 0.8352, 0.1197], ["H", "2a", 0.118, 0.526, 0.177], ["H", "2a", 0.1956, 0.9719, 0.0407], ["H", "2a", 0.2006, 0.0467, 0.2817], ["H", "2a", 0.1562, 0.6872, 0.3299], ["H", "2a", 0.2083, 0.7434, 0.9189], ["H", "2a", 0.2017, 0.0696, 0.691], ["H", "2a", 0.215, 0.2975, 0.0519], ["H", "2a", 0.2177, 0.8733, 0.8214], ["H", "2a", 0.2134, 0.5491, 0.9131], ["H", "2a", 0.2065, 0.2985, 0.5257], ["H", "2a", 0.2934, 0.4114, 0.8528], ["H", "2a", 0.3323, 0.0512, 0.5405], ["H", "2a", 0.292, 0.6179, 0.6954], ["H", "2a", 0.3323, 0.4143, 0.2674], ["H", "2a", 0.4015, 0.4872, 0.118], ["H", "2a", 0.4691, 0.2988, 0.6751], ["H", "2a", 0.5475, 0.9047, 0.4599], ["O", "2a", 0.4785, 0.2254, 0.3512], ["N", "2a", 0.0932, 0.3636, 0.0765], ["N", "2a", 0.135, 0.5722, 0.6403], ["Cl", "2a", 0.3319, 0.1672, 0.9392]], "relaxed_in": "r²SCAN+rVV10", "starting_structure": "a measured one from the Crystallography Open Database"}, "ground_state": {"method": "r²SCAN+rVV10", "program": "dft", "energy_above_hull_meV_per_atom": 116, "band_gap_eV": 3.22, "magnetic_order": "none"}, "notes_on_the_results": {"notes": ["The conduction bands are as low at the zone-boundary point k = (0.5, 0, 0), to within 0.01 eV.", "Spin–orbit coupling doesn't change the gap in r²SCAN on this structure, and so is taken not to change HSE06's.", "The remaining notes are on the crystal's structure and ground state.", "Its volume ends 5% smaller than in the measured structure from which it began. The calculation leaves out thermal and zero-point expansion."]}, "run_times": {"this_property": ["HSE06 single point with band energies (70 atoms, 12 k-points, bands at 6 k-points): 35 s on 16 vCPUs (AMD EPYC).", "r²SCAN single point, 2 runs (70 atoms): 11 s (20 k-points) and 35 s (72 k-points) on 16 vCPUs (AMD EPYC).", "r²SCAN single point with band energies, 2 runs (70 atoms, 20 k-points): 15 s (bands at 10 k-points) and 32 s (bands at 57 k-points) on 16 vCPUs (AMD EPYC).", "r²SCAN+SOC single point with band energies (70 atoms, 20 k-points, with a search for the band edges over many further k-points): 2.1 min on 16 vCPUs (AMD EPYC).", "Together these used 67 vCPU-minutes.", "Of these, the runs added for a study of the band edges with spin–orbit coupling (methods run: r²SCAN, r²SCAN+SOC) used 58 vCPU-minutes.", "A calculation may also rest on runs that weren't added for it."]}}